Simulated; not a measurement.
{"material": "amorphous SiO₂/largely crystalline HfO₂ with an oxide layer of 75% P and 25% Po", "family": "dipole layers between amorphous silica and largely crystalline hafnia", "design": {"dopant": "P", "codopant": "Po", "share": 25}, "added_cations_1e14_per_cm2": {"P": 5.44, "Po": 1.81}, "method": "Learned potentials made this structure. NEP89 quenched the two films, and PET-MAD relaxed them, and then, with every mass set to 25 u, melted the middle of the stack at 5000 K, held it at 3200 K for 4.5 ps, cooled it to 1400 K in 9 ps and then to 100 K, and relaxed it. r²SCAN at 500 eV (PAW, Γ point, dipole correction) then relaxed it for up to 12 steps, towards 0.12 eV/Å. Atoms tagged 0 stayed where the potentials put them, and those tagged 2 moved as one body. The undoped stacks' and crystalline oxides' values were calculated beforehand in the DFT code, with the same PAW files. A threshold shift is the vacuum step of a blank, which is the same stack with a layer of HfO₂, less this stack's. In trials with P alone, no chain of bonds joined the silica to the hafnia in 3 of 16 cells. The shift of such a cell is that of two separate faces with the oxide between them, and not of a bonded gate stack.", "check_against_measurements": "This method missed its check: for six elements, differences between mean shifts were 0.32 V off, where 0.25 was allowed and predicting no change gives 0.44. That supports a large change's direction, and not its size. The other quantities are unchecked. No measured shift was compared for P. No measured shift was compared for Po.", "limits": "There is no silicon channel, gate metal or fixed charge, and the layer was put at the interface by hand. The potentials have no explicit long-range electrostatics. PET-MAD's energies favour large dipoles more than r²SCAN's do, so it probably exaggerates differences between layers. The slab's free faces can set its gap. The melt's height is fixed by an assumed volume for each oxide, which the added thickness mostly repeats.", "note": "This is one small glass. Its step scatters from glass to glass by 0.6 to 1.2 V, depending on the layer, so only the mean of many is a prediction. A state's shares are as the DFT code divides it among the atoms, and another division would give other shares.", "zero_of_the_shifts": "The blank only adds HfO₂ to HfO₂, which should shift nothing, yet its vacuum step lies 0.26 ± 0.05 V from that of the stack with no layer, for an unknown cause. So the zero of these shifts is unsure by about that much, and those from the blank were mostly more negative than the measured ones.", "threshold_shift_of_all_cells_V": {"mean": -1.216, "standard_error": 0.086, "cells": 121, "mean_from_the_stack_with_no_layer": -0.967}, "r2SCAN": {"vacuum_step_hafnia_less_silica_eV": -0.273, "slab_gap_eV": 3.157, "highest_filled_state_shares": {"O": 0.96, "Si": 0.0, "Hf": 0.04, "P": 0.0, "Po": 0.0}, "lowest_empty_state_shares": {"O": 0.43, "Si": 0.04, "Hf": 0.01, "P": 0.01, "Po": 0.51}, "threshold_shift_V": -1.585, "largest_force_left_eV_per_angstrom": 0.078, "dopants": {"P": {"effective_coordination_number": 3.9, "oxygen_bond_angstrom": 1.539, "share_of_its_oxygens_on_Si": 0.17, "share_of_its_oxygens_on_Hf": 0.65}, "Po": {"effective_coordination_number": 3.48, "oxygen_bond_angstrom": 2.06, "share_of_its_oxygens_on_Si": 0.57, "share_of_its_oxygens_on_Hf": 0.43}}, "Si_O_Si_bridges": 43, "oxygens_on_one_Si": 10, "O_O_bonds": 0}, "structure_from_the_learned_potentials": {"cell_angstrom": [10.5, 10.5, 30.0], "elements": "O O Si O Si O O O O O Si Si O O O O O O O Si O O Si O O O O O Si O O O O Si O Si O Si O O Si O O O Si O O O Si O Si Si Si Si Si O O O O O O O O O Si Si Si Si O Si O Si Hf O O O Hf Hf O O O O O O Hf Hf O O O O O O O O O O O O O O O Hf Hf O O Hf Hf O O Hf Hf O O O Hf O O Hf Hf Hf O Hf O O O O O Hf O O Hf Hf O Hf O O O O Hf Hf O O Hf Hf O O O O O P Po O O P O O P O O O O Po O O P O O P O O P", "tags": "000100110111100000111011001101010000010101100100101111111100111110000000112212212121222121111221222222112111122221221122112121122211211112121112111111111111111111111111111", "positions_angstrom": [[3.497, 2.172, 6.203], [4.709, 10.22, 8.53], [0.591, 2.062, 8.565], [7.574, 2.687, 9.455], [2.102, 1.363, 6.213], [1.678, 7.81, 5.106], [0.6, 1.919, 10.199], [3.011, 3.593, 11.542], [9.574, 1.588, 8.222], [8.477, 0.426, 10.418], [6.713, 4.037, 9.712], [10.123, 3.251, 13.514], [5.32, 3.698, 10.461], [1.025, 2.388, 5.548], [9.637, 4.157, 6.296], [4.038, 8.484, 5.758], [7.383, 0.137, 8.172], [5.687, 0.768, 6.363], [4.248, 6.126, 10.858], [3.924, 4.508, 10.578], [10.031, 4.19, 12.169], [10.448, 8.305, 8.838], [4.688, 1.004, 9.532], [7.268, 6.235, 15.567], [1.365, 6.654, 7.486], [8.922, 6.267, 7.917], [10.004, 6.135, 10.392], [2.302, 7.571, 9.729], [2.509, 8.99, 5.864], [1.934, 6.545, 14.869], [2.26, 10.498, 5.338], [3.316, 1.298, 10.295], [4.19, 7.248, 8.134], [8.236, 1.189, 9.04], [9.948, 6.637, 5.571], [6.011, 10.142, 7.505], [7.526, 5.428, 5.877], [3.518, 6.539, 9.419], [5.747, 3.474, 6.278], [5.234, 9.566, 12.712], [4.978, 2.168, 6.818], [8.483, 6.185, 12.633], [9.935, 1.752, 12.766], [4.911, 2.234, 8.461], [9.001, 5.64, 6.425], [8.254, 9.279, 12.482], [5.216, 6.1, 6.238], [1.629, 1.094, 7.762], [0.43, 1.074, 11.604], [0.963, 3.523, 7.925], [5.886, 8.304, 13.498], [9.385, 7.152, 9.263], [5.627, 0.604, 12.349], [3.143, 1.975, 11.778], [9.923, 5.77, 11.968], [3.211, 4.93, 9.143], [8.477, 8.211, 10.159], [1.848, 1.237, 12.361], [6.573, 4.87, 8.331], [2.074, 9.091, 7.416], [6.915, 1.094, 13.223], [5.792, 0.751, 10.714], [0.022, 10.004, 11.369], [4.403, 1.606, 12.715], [8.958, 9.52, 11.06], [6.244, 4.941, 6.724], [4.938, 7.596, 6.766], [1.471, 7.997, 8.411], [6.199, 8.6, 7.038], [1.042, 6.544, 5.887], [1.518, 5.007, 5.603], [0.704, 3.779, 6.323], [9.282, 2.975, 19.578], [4.342, 2.641, 20.578], [6.354, 6.501, 23.079], [9.854, 3.978, 22.889], [6.268, 8.921, 20.762], [8.104, 5.385, 23.371], [8.1, 9.264, 24.825], [8.008, 9.952, 21.286], [6.354, 3.976, 22.888], [6.358, 9.969, 19.064], [2.854, 6.5, 23.081], [7.225, 7.36, 19.785], [4.603, 5.386, 23.371], [1.102, 0.138, 23.357], [8.107, 6.826, 24.891], [6.546, 2.308, 19.272], [9.853, 1.257, 23.071], [6.628, 3.844, 15.928], [8.582, 3.334, 17.682], [2.76, 1.19, 18.903], [4.527, 5.203, 21.277], [4.601, 9.265, 24.829], [4.604, 6.825, 24.894], [1.691, 5.346, 21.145], [6.351, 9.228, 22.876], [4.602, 4.012, 24.84], [9.854, 6.503, 23.069], [4.601, 1.57, 24.886], [9.854, 9.231, 22.874], [6.354, 7.975, 24.462], [4.838, 1.061, 19.276], [4.456, 7.914, 20.92], [2.854, 9.226, 22.875], [6.46, 9.632, 17.024], [9.878, 9.873, 20.481], [1.112, 0.12, 21.338], [3.889, 9.525, 19.012], [1.102, 5.386, 23.37], [9.854, 7.973, 24.456], [1.104, 4.012, 24.842], [1.103, 1.569, 24.888], [0.919, 1.29, 17.131], [2.854, 7.974, 24.462], [2.853, 1.252, 23.07], [0.439, 6.584, 12.933], [2.735, 9.559, 20.776], [9.854, 2.719, 24.469], [6.353, 2.718, 24.468], [4.687, 0.015, 21.163], [8.508, 4.901, 16.198], [8.102, 4.011, 24.844], [9.279, 1.059, 19.692], [2.852, 3.976, 22.886], [1.76, 7.924, 20.705], [3.162, 4.73, 18.974], [4.602, 0.136, 23.356], [1.099, 6.824, 24.892], [6.353, 1.253, 23.073], [5.524, 5.457, 15.03], [2.459, 3.584, 20.728], [8.103, 1.569, 24.89], [3.118, 6.57, 20.297], [5.331, 0.82, 17.271], [4.709, 8.571, 16.854], [9.08, 3.516, 14.683], [1.102, 9.264, 24.828], [6.742, 2.349, 17.189], [8.103, 0.139, 23.356], [4.997, 7.271, 14.312], [8.033, 4.053, 20.737], [6.041, 3.869, 20.666], [2.853, 2.718, 24.466], [3.816, 4.348, 14.45], [1.03, 9.943, 18.99], [6.438, 7.347, 12.195], [8.735, 6.076, 18.097], [6.273, 4.994, 13.086], [3.485, 8.738, 17.749], [8.342, 10.49, 14.208], [4.344, 5.444, 16.843], [5.677, 4.962, 18.924], [0.445, 6.944, 14.508], [1.169, 3.465, 14.029], [7.898, 8.353, 17.564], [1.702, 0.418, 18.011], [9.531, 8.133, 19.444], [6.848, 9.064, 14.695], [7.587, 0.688, 16.206], [0.045, 8.343, 14.719], [2.166, 4.51, 15.465], [2.514, 9.783, 17.058], [10.16, 5.856, 15.295], [7.032, 5.92, 12.178], [0.708, 3.108, 20.033], [4.586, 3.086, 17.675], [8.371, 7.429, 18.717], [7.248, 5.27, 10.752], [2.938, 7.417, 18.252], [4.462, 4.547, 18.085]]}, "structure_after_r2SCAN": {"cell_angstrom": [10.5, 10.5, 30.0], "elements": "O O Si O Si O O O O O Si Si O O O O O O O Si O O Si O O O O O Si O O O O Si O Si O Si O O Si O O O Si O O O Si O Si Si Si Si Si O O O O O O O O O Si Si Si Si O Si O Si Hf O O O Hf Hf O O O O O O Hf Hf O O O O O O O O O O O O O O O Hf Hf O O Hf Hf O O Hf Hf O O O Hf O O Hf Hf Hf O Hf O O O O O Hf O O Hf Hf O Hf O O O O Hf Hf O O Hf Hf O O O O O P Po O O P O O P O O O O Po O O P O O P O O P", "tags": "000100110111100000111011001101010000010101100100101111111100111110000000112212212121222121111221222222112111122221221122112121122211211112121112111111111111111111111111111", "positions_angstrom": [[3.497, 2.172, 6.203], [4.709, 10.22, 8.53], [0.591, 2.062, 8.565], [7.578, 2.671, 9.436], [2.102, 1.363, 6.213], [1.678, 7.81, 5.106], [0.639, 1.887, 10.181], [2.992, 3.531, 11.474], [9.574, 1.588, 8.222], [8.507, 0.407, 10.398], [6.706, 4.004, 9.68], [10.002, 3.112, 13.341], [5.319, 3.688, 10.436], [1.025, 2.388, 5.548], [9.637, 4.157, 6.296], [4.038, 8.484, 5.758], [7.383, 0.137, 8.172], [5.687, 0.768, 6.363], [4.224, 6.095, 10.846], [3.912, 4.478, 10.551], [9.945, 4.072, 12.0], [10.448, 8.305, 8.838], [4.697, 1.002, 9.522], [7.071, 6.083, 15.248], [1.365, 6.654, 7.486], [8.922, 6.267, 7.917], [9.994, 6.122, 10.348], [2.302, 7.557, 9.721], [2.509, 8.99, 5.864], [1.728, 6.502, 14.892], [2.26, 10.498, 5.338], [3.325, 1.234, 10.288], [4.19, 7.248, 8.134], [8.236, 1.189, 9.04], [9.948, 6.637, 5.571], [6.011, 10.142, 7.505], [7.526, 5.428, 5.877], [3.511, 6.521, 9.409], [5.747, 3.474, 6.278], [5.216, 9.515, 12.501], [4.978, 2.168, 6.818], [8.441, 6.069, 12.593], [9.893, 1.599, 12.644], [4.911, 2.234, 8.461], [9.001, 5.64, 6.425], [8.327, 9.192, 12.4], [5.216, 6.1, 6.238], [1.629, 1.094, 7.762], [0.461, 0.979, 11.539], [0.963, 3.523, 7.925], [5.807, 8.211, 13.258], [9.378, 7.148, 9.237], [5.651, 0.572, 12.284], [3.145, 1.924, 11.764], [9.875, 5.664, 11.891], [3.216, 4.915, 9.107], [8.44, 8.201, 10.072], [1.858, 1.156, 12.332], [6.573, 4.87, 8.331], [2.074, 9.091, 7.416], [6.949, 0.959, 13.173], [5.838, 0.799, 10.664], [0.078, 9.916, 11.237], [4.425, 1.565, 12.684], [8.991, 9.476, 10.981], [6.244, 4.941, 6.724], [4.938, 7.596, 6.766], [1.471, 7.997, 8.411], [6.199, 8.6, 7.038], [1.042, 6.544, 5.887], [1.518, 5.007, 5.603], [0.704, 3.779, 6.323], [8.929, 2.701, 19.207], [3.899, 2.29, 20.045], [5.923, 6.149, 22.581], [9.423, 3.626, 22.391], [5.83, 8.636, 20.293], [7.673, 5.034, 22.873], [7.669, 8.913, 24.327], [7.59, 9.642, 20.781], [5.923, 3.624, 22.389], [5.909, 9.696, 18.596], [2.423, 6.148, 22.583], [6.82, 7.084, 19.353], [4.172, 5.034, 22.873], [0.671, -0.214, 22.859], [7.676, 6.474, 24.393], [6.112, 1.993, 18.81], [9.422, 0.905, 22.573], [6.361, 3.687, 15.566], [8.244, 3.073, 17.33], [2.345, 0.931, 18.118], [4.07, 4.824, 20.782], [4.17, 8.914, 24.331], [4.173, 6.473, 24.396], [1.272, 5.028, 20.633], [5.92, 8.877, 22.378], [4.171, 3.66, 24.342], [9.423, 6.151, 22.571], [4.171, 1.218, 24.388], [9.423, 8.88, 22.376], [5.924, 7.623, 23.964], [4.373, 0.757, 18.716], [4.028, 7.592, 20.4], [2.423, 8.874, 22.377], [6.116, 9.376, 16.611], [9.472, 9.606, 20.0], [0.713, -0.187, 20.834], [3.436, 9.252, 18.502], [0.672, 5.034, 22.872], [9.423, 7.622, 23.958], [0.673, 3.66, 24.344], [0.672, 1.217, 24.39], [0.424, 0.803, 16.422], [2.423, 7.623, 23.964], [2.422, 0.901, 22.572], [0.383, 6.447, 12.879], [2.318, 9.228, 20.29], [9.423, 2.367, 23.971], [5.922, 2.367, 23.969], [4.252, -0.301, 20.654], [8.244, 4.696, 15.915], [7.671, 3.66, 24.346], [8.861, 0.796, 19.236], [2.421, 3.624, 22.388], [1.33, 7.616, 20.16], [2.821, 4.452, 18.47], [4.171, -0.215, 22.857], [0.668, 6.473, 24.393], [5.922, 0.901, 22.575], [5.322, 5.352, 14.73], [2.095, 3.281, 20.276], [7.672, 1.218, 24.392], [2.687, 6.257, 19.803], [4.994, 0.578, 16.74], [4.367, 8.296, 16.414], [8.87, 3.335, 14.426], [0.671, 8.913, 24.33], [6.417, 2.123, 16.782], [7.672, -0.212, 22.858], [4.846, 7.174, 13.967], [7.609, 3.755, 20.325], [5.634, 3.5, 20.237], [2.422, 2.367, 23.967], [3.57, 4.337, 14.099], [0.615, 9.681, 18.456], [6.465, 7.291, 11.996], [8.376, 5.794, 17.755], [6.171, 4.909, 12.842], [3.095, 8.418, 17.248], [8.339, 10.305, 14.154], [4.104, 5.302, 16.491], [5.373, 4.646, 18.52], [0.246, 6.814, 14.447], [1.008, 3.351, 13.911], [7.541, 8.076, 17.163], [1.262, 0.061, 17.377], [9.155, 7.841, 19.038], [6.778, 8.887, 14.465], [7.386, 0.45, 15.996], [-0.264, 8.185, 14.624], [2.029, 4.442, 15.265], [2.091, 9.376, 16.499], [9.971, 5.669, 15.15], [7.018, 5.854, 12.049], [0.37, 2.759, 19.551], [4.246, 2.884, 17.127], [7.985, 7.161, 18.323], [7.309, 5.234, 10.642], [2.564, 7.096, 17.752], [4.166, 4.304, 17.661]]}, "run_times": ["melt and quench of 2 cells with the learned potential PET-MAD, 64 runs (171 atoms): 2,550 to 6,141 s each on 4 vCPUs (AMD EPYC, Intel Xeon).", "r²SCAN relaxation, 126 runs (171 atoms): 370 to 3,231 s each on 16 vCPUs (AMD EPYC, Intel Xeon).", "HSE06 single point, 4 runs (171 atoms): 713 to 1,000 s each on 16 vCPUs (AMD EPYC)."]}